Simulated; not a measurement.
{"formula": "Ba2Mg4Ge3Si", "space_group": "P-4m2", "property": "orbital make-up of the electronic states", "method": {"name": "r²SCAN, with Löwdin's projections of the states", "program": "our DFT code", "known_error": "In our tests on 61 crystals, our DFT code and VASP agreed within 0.05 eV on a centre and 1 point on a share nine times in ten, but another choice of orbitals often changes a share by 10 to 60% of itself, and typically moves a centre by 0.1 eV, or by 0.3 for an early metal's d and 0.7 for a metal's p."}, "notes": ["Our DFT code projects the states on free atoms' orbitals, made orthogonal by Löwdin's method, and our own script averages over energy, so counts and shares are approximate.", "A shell's centre is the mean energy of the middle 80% of its filled states, over all its element's atoms, and its marks are the means around their 10% and 90% points. Its count includes its share of the bonds, so a formally empty shell has one too.", "Energies are from the Fermi level, and states are counted down to −17 eV. A shell may have gaps between its marks, so its centre is a mean and needn't be a level. Weight in a distant band can pull a mark far out, and the centre too.", "Densities of states are of both spins, and are converged to about 5%, except beside narrow peaks and in dips. Those at the Fermi level are averaged over about 0.1 eV, so beside a steep edge they take in its tail.", "The rest of the states lies in shells that aren't named, such as most elements' outer s, or in no orbital, as between the atoms. Most metals' empty p shells aren't projected on, so their neighbours' counts and shares take in part of that weight.", "The empty d shell of Ba is projected on for the shares, and not for the counts.", "The d shell of Ba is wide enough to take in part of the neighbours' states, so its weight at the Fermi level can be too high.", "These states are calculated without spin–orbit coupling, which would split Ba 5p."], "structure": {"cell": {"a": 4.647, "c": 11.387}, "sites": [["Ba", "2g", 0, 0.5, 0.2546], ["Mg", "1a", 0, 0, 0], ["Mg", "1b", 0.5, 0.5, 0], ["Mg", "2g", 0, 0.5, 0.6291], ["Ge", "1c", 0.5, 0.5, 0.5], ["Ge", "2g", 0, 0.5, 0.8652], ["Si", "1d", 0, 0, 0.5]], "relaxed_in": "r²SCAN", "starting_structure": "a calculated one from the Alexandria database"}, "values": {"filled_shells": {"Ba 5p": {"electrons_per_atom": 6.0, "centre_eV": -13.46, "lower_mark_eV": -13.6, "upper_mark_eV": -13.1}, "Ge 4s": {"electrons_per_atom": 1.7, "centre_eV": -7.97, "lower_mark_eV": -9.0, "upper_mark_eV": -4.9}, "Ge 4p": {"electrons_per_atom": 4.1, "centre_eV": -1.71, "lower_mark_eV": -3.8, "upper_mark_eV": -0.5}, "Si 3p": {"electrons_per_atom": 3.6, "centre_eV": -2.03, "lower_mark_eV": -5.0, "upper_mark_eV": -0.6}}, "states_at_the_fermi_level_per_eV_per_atom": 0.24, "mean_states_per_eV_per_atom_in_ranges_from_the_fermi_level": {"−1.5 to 0 eV": 0.62, "−0.3 to 0 eV": 0.3, "0 to 0.3 eV": 0.21, "0 to 1.5 eV": 0.15}, "shares_at_the_fermi_level_percent": {"Ge 4p": 61, "Si 3p": 16, "Ba 5d": 12, "Ge 4s": 2, "the rest": 9}, "states_at_the_fermi_level_per_eV_per_atom_of_its_element": {"Ba 5d": 0.15, "Ge 4s": 0.019, "Ge 4p": 0.5, "Si 3p": 0.39}}, "ground_state": {"method": "r²SCAN", "program": "our DFT code", "energy_above_hull_meV_per_atom": 47, "magnetic_order": "none"}, "notes_on_the_results": {"notes": ["Within 1.5 eV of the Fermi level the density of states, per eV and atom and averaged over about 0.1 eV, is highest (0.98) at −1.15 eV. It stays above half of that from −1.63 to −0.48 eV, which reaches beyond those 1.5 eV. Within 1.5 eV of the Fermi level it is lowest (0.093) at +0.65 eV."]}, "run_times": {"this_property": ["Our DFT code, r²SCAN single point with density of states, 2 runs (10 atoms, 192 k-points, 1,176-point k-mesh for the density of states): 32 to 33 s each on 16 vCPUs (AMD EPYC).", "Of these, the runs added for the analysis of the shells (methods run: r²SCAN) used 8.8 vCPU-minutes.", "Of these, the runs added for the analysis of the Fermi level (methods run: r²SCAN) used 8.5 vCPU-minutes.", "A calculation may also rest on runs that weren't added for it."]}}